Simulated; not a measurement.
{"formula": "LaCu4P3", "space_group": "P4/nmm", "property": "Seebeck coefficient against doping and temperature", "of": {"carriers": "electrons"}, "method": {"name": "Boltzmann equation at a constant relaxation time, on HSE06's bands with spin–orbit coupling, as our own script fitted them to its levels and r²SCAN's", "program": "The DFT code and BoltzTraP2 26.3.1", "known_error": "In our tests on five undoped semimetals at 300 K, it had the wrong sign in two, and missed the measured coefficients by 8 to 79 μV/K, while it gave another, Fe₂VAl, a false gap of about 1 eV. In later tests with the DFT code on ScAs and WSi₂, whose bands overlap by over 1 eV, it had the right signs, and missed their small coefficients by up to 7 μV/K. Our only test on a doped crystal whose bands overlap by over 0.1 eV in r²SCAN was Cu₃SbSe₄, which is really a semiconductor, and there it missed measured coefficients by up to 370 μV/K."}, "notes": ["Each mass is that of one parabolic band with as many electrons and the same conductivity or Seebeck coefficient. Those are of the electrons alone, and count the undoped crystal's own among them.", "The values without an axis are for grains of all orientations side by side.", "While one sign of carrier conducts, the coefficient depends on how the relaxation time changes with energy, and not on its length. The second set of values has scattering in proportion to the density of states, which in doped crystals missed measurements by more, nearly always falling short, and sometimes had the wrong sign. Among undoped semimetals it had the measured sign in CoSi, NbP, NbAs, TaAs and ScAs, but on r²SCAN's bands not in Fe₂VAl.", "Doping only moves the Fermi level in the static crystal's bands, which is crude at 10²¹ per cm³. Phonon drag and polarons are left out, and whether the crystal can be so doped or so heated isn't calculated."], "caution": "Some of these results are doubtful; see the notes after them.", "values": {"seebeck_coefficient_microvolt_per_K": null}, "structure": {"origin_choice": 2, "cell": {"a": 5.799, "c": 7.311}, "sites": [["La", "2c", 0.25, 0.25, 0.025], ["Cu", "8j", 0.0228, 0.0228, 0.6725], ["P", "2c", 0.25, 0.25, 0.4703], ["P", "4f", 0.75, 0.25, 0.1562]], "relaxed_in": "r²SCAN", "starting_structure": "a measured one from the Crystallography Open Database"}, "ground_state": {"method": "r²SCAN", "program": "dft", "energy_above_hull_meV_per_atom": 11, "magnetic_order": "none"}, "notes_on_the_results": {"notes": ["The fit to HSE06's levels misses by more than our check allows. The interpolation misses further points by about 22 meV, which is more than our check allows. So the figures are only a guide, and aren't counted as this crystal's values.", "The bands are r²SCAN's, corrected by a fit to HSE06's own levels at 60 k-points. Near the edges the fit misses a point that is left out of it by about 34 meV, on average.", "The bands have an overlap of 1.19 eV, against an overlap of 0.92 eV in r²SCAN with spin–orbit coupling. A narrow gap or an overlap can change much with the method, and these results with it. HSE06 was made self-consistent on a thin k-mesh, which can widen a narrow gap by about 0.05 eV. HSE06 places f bands only roughly, so these results would be unreliable if the narrow f bands of La lay near a band edge, which this calculation doesn't tell.", "Within 0.3 eV of their bottom, the conduction bands have minima at a point near k = (0.1, 0.1, 0) (4 valleys). Here k is in the reciprocal axes of the conventional cell. Near the valence band's top the fit misses one of HSE06's own levels by 38 meV. Near the conduction band's bottom the fit misses one of HSE06's own levels by 40 meV, so a valley there may be only the fit's, and the electrons' masses and coefficients may be well off. Valleys with a barrier of under 15 meV between them count as one.", "BoltzTraP2 interpolated the bands from 654 k-points that symmetry leaves distinct, and misses further points in and around the overlap by about 22 meV.", "If the real crystal has a gap, even HSE06 may leave it too narrow or closed, since the structure was relaxed without one, which can move the bonds that set it.", "The undoped crystal's own electrons and holes change the coefficient by 10 μV/K or more up to 10²¹ per cm³ at 300 K, up to 10²¹ at 600 K and up to 10²¹ at 900 K, and the second set's often at heavier doping and lower temperature too. Those values, of which some even have their sign reversed, hang on the overlap, and on giving electrons and holes the same relaxation time.", "The undoped values hang on the overlap, and the coefficient above all on the assumption that electrons and holes have the same relaxation time. At 300, 600 and 900 K the two sets disagree even in its sign, so the bands alone don't settle it.", "The highest power factor is sought among the dopings of 10¹⁷ to 10²¹ per cm³ that give the coefficient the carriers' own sign, and leave the Fermi level within 0.5 eV of the overlap. At 900 K there is no such doping. At 300 and 600 K its coefficient is under 100 μV/K in size, so the carriers' own conduction of heat would leave a poor thermoelectric."]}, "run_times": {"this_property": ["r²SCAN+SOC single point with band energies, 16 runs (16 atoms, 200 k-points): from 26 s (bands at 6 k-points) to 63 s (bands at 66 k-points) on 16 vCPUs (AMD EPYC), summing to 13 min.", "Gaussian-process model of a hybrid's correction to the bands, 5 runs: 2 s each on 4 vCPUs (AMD EPYC), summing to 10 s.", "HSE06+SOC single point with band energies, 9 runs (16 atoms, 3×3×3 k-mesh, bands at 6 k-points, light settings): 75 s to 1.9 min each on 32 vCPUs (AMD EPYC), summing to 13 min.", "BoltzTraP2, band interpolation and Boltzmann transport (16 atoms, 14 bands, 654 irreducible k-points): 15 s on 4 vCPUs (AMD EPYC).", "BoltzTraP2, band interpolation and search for valleys (16 atoms, 14 bands, 654 irreducible k-points): 11 s on 4 vCPUs (AMD EPYC).", "Together these used 10 vCPU-hours."]}}